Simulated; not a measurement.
{"formula": "MgZrO3", "space_group": "R3c", "property": "surface energy and band edges", "of": {"face": "(0 0 0 1)", "terminations": ["Zr, with 3 O at 0.86 Å beneath it as cut", "Mg, with 3 O at 0.87 Å beneath it as cut"]}, "method": {"name": "r²SCAN on a slab", "program": "dft"}, "notes": ["The cut breaks 12.4 Mg–O (2.19 Å) and 12.4 Zr–O (2.20 Å) bonds per nm², for the two new faces together.", "The slab's two sides differ, so its energy and stress are their means, and any pair of numbers is in the order of the terminations.", "The slab is bare and stoichiometric. A learned potential (PET-OMat) chose its cut.", "The remaining notes are on the crystal's structure and ground state.", "The gap in r²SCAN is typically 20 to 30% too narrow, by our tests."], "caution": "Some of these results are doubtful; see the notes after them.", "values": {"mean_surface_energy_J_per_m2": null, "ionisation_energy_eV": null, "electron_affinity_eV": null}, "structure": {"cell": {"a": 5.288, "c": 14.237}, "sites": [["Mg", "6a", 0, 0, 0], ["Zr", "6a", 0, 0, 0.2119], ["O", "18b", 0.0326, 0.3642, 0.2724]], "relaxed_in": "r²SCAN", "starting_structure": "a calculated one from the Alexandria database", "slab": {"atoms": 50, "thickness_A": 23.7, "surface_cell": {"a": 5.29, "b": 5.29, "gamma": 120.0}}}, "ground_state": {"method": "r²SCAN", "program": "dft", "energy_above_hull_meV_per_atom": 48, "magnetic_order": "none"}, "notes_on_the_results": {"notes": ["As cut, the slab has an electric field inside, from a polar cut or from charge that passes between its sides, and it wasn't relaxed. Another termination of this face needn't have one. Such a field tilts a slab's levels, and makes its energy depend on its thickness. So its figures are unreliable, and none is given as a value.", "The remaining notes are on the crystal's structure and ground state.", "Learned potentials relaxed some other structures of this formula and put them higher, and DFT didn't calculate them, so one may still be lower."], "on_the_method": {"known_error": "None applies, since it gives no value."}}, "run_times": {"this_property": ["The learned potential PET-OMat, first guess at the structure, which DFT may not use (10 atoms): 12 s on 4 vCPUs (AMD EPYC).", "The learned potential PET-OMat, screening and relaxations of candidate slabs, 5 runs (at most 128 atoms): from 67 s (1 face) to 6.2 min (13 faces) on 16 vCPUs, summing to 13 min.", "r²SCAN relaxation in a fixed cell, 2 runs (9 k-points, cell with vacuum): 2.8 min (40 atoms, 6 steps) and 4.4 min (60 atoms, 7 steps) on 4 vCPUs.", "r²SCAN relaxation in a fixed cell (40 atoms, 9 k-points, cell with vacuum, 5 steps): 4 s on one H100 GPU.", "r²SCAN single point, 10 runs: from 6 s (10 atoms, 96 k-points) to 4.8 min (20 atoms, 1,008 k-points) on 4 vCPUs, summing to 17 min.", "r²SCAN single point, 2 runs (cell with vacuum): 23 s (50 atoms, 16 k-points) and 4.9 min (120 atoms, 42 k-points) on 16 vCPUs (AMD EPYC).", "r²SCAN single point with band energies (60 atoms, 12 k-points, bands at 29 k-points, cell with vacuum): 5 s on one H100 GPU.", "r²SCAN single point with band energies (10 atoms, 4×4×4 k-mesh, bands at 1 k-point): 4 s on 4 vCPUs (AMD EPYC).", "HSE06 single point with band energies (10 atoms, 4×4×4 k-mesh, bands at 5 k-points): 12 s on 16 vCPUs (AMD EPYC).", "r²SCAN single point, 5 runs: from 10 s (10 atoms, 96 k-points) to 22 s (40 atoms, 6 k-points, cell with vacuum) on 4 vCPUs (AMD EPYC), summing to 83 s.", "r²SCAN single point, 10 runs: from 24 s (50 atoms, 16 k-points, cell with vacuum) to 5.1 min (100 atoms, 60 k-points, cell with vacuum) on 16 vCPUs (AMD EPYC), summing to 13 min.", "HSE06 single point, 2 runs (40 atoms, 6 k-points, cell with vacuum): 49 to 65 s each on 16 vCPUs (AMD EPYC).", "r²SCAN relaxation in a fixed cell (60 atoms, 9 k-points, cell with vacuum, 5 steps): 25 s on 16 vCPUs (AMD EPYC).", "r²SCAN single point with band energies (60 atoms, 12 k-points, bands at 29 k-points, cell with vacuum): 58 s on 16 vCPUs (AMD EPYC).", "Together these used 11 vCPU-hours and 8 s of an H100.", "These runs were for 7 cuts of its faces together."]}}